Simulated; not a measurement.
{"formula": "LiPrW2O8", "space_group": "P-1", "property": "band gap", "method": {"name": "HSE06, without phonons or spin–orbit coupling, but for the values that name the coupling", "program": "our DFT code"}, "notes": ["HSE06's band edges were sought on its k-mesh, at points where the ground state's bands lie at or near their edges, and where its own levels pointed to a narrower gap. So a place that symmetry doesn't fix is usually taken from those bands, and is only rough.", "Real 4f levels can lie within the gap, and absorb light below it.", "Coordinates of k are in the reciprocal axes of the conventional cell.", "The remaining notes are on the crystal's structure and ground state.", "Pr is calculated as trivalent, with its 4f electrons held in the core, so their moment and levels are left out. Its PAW file is pslibrary's, regenerated with an added f projector that was set by agreement with VASP.", "Pr's filled 4f level can really lie above the anions' bands, and narrow the gap greatly. Pr₂O₃'s measured optical gap is 3.9 eV (quoted by Boust et al., arXiv:2110.00400), while in our test HSE06 gave 5.3 with Pr's 4f shell frozen.", "The ground state's values with spin–orbit coupling are our DFT code's without it, plus the changes that VASP finds in r²SCAN, since our DFT code can't add it with our PAW files that hold 4f electrons in the core."], "caution": "The crystal's structure or ground state is in some doubt; see the notes after the results.", "structure": {"cell": {"a": 7.102, "b": 7.376, "c": 7.535, "alpha": 114.26, "beta": 115.34, "gamma": 91.09}, "sites": [["Li", "2i", 0.2537, 0.1717, 0.0007], ["Pr", "2i", 0.1816, 0.7873, 0.4583], ["W", "2i", 0.2568, 0.7944, 0.0261], ["W", "2i", 0.3565, 0.401, 0.7154], ["O", "2i", 0.0409, 0.8047, 0.0912], ["O", "2i", 0.1397, 0.4935, 0.8057], ["O", "2i", 0.181, 0.1476, 0.5695], ["O", "2i", 0.1805, 0.8658, 0.8098], ["O", "2i", 0.2923, 0.4895, 0.5185], ["O", "2i", 0.3861, 0.6699, 0.2571], ["O", "2i", 0.4448, 0.0324, 0.2471], ["O", "2i", 0.4848, 0.3275, 0.0125]], "relaxed_in": "r²SCAN", "starting_structure": "a measured one from the Crystallography Open Database"}, "values": {"band_gap_eV": 5.02, "gap_type": "indirect", "valence_top_at": "near k = (−0.45, 0.05, 0.33)", "conduction_bottom_at": "zone-boundary point k = (0, 0.5, −0.5)", "least_direct_gap_eV": 5.14, "least_direct_gap_at": "near k = (0.19, −0.23, 0.35)", "band_gap_with_spin_orbit_eV": 4.96, "least_direct_gap_with_spin_orbit_eV": 5.08}, "ground_state": {"method": "r²SCAN", "program": "our DFT code", "energy_above_hull_meV_per_atom": 0, "band_gap_eV": 3.96, "band_gap_with_spin_orbit_eV": 3.91, "magnetic_order_without_4f_moments": "none"}, "notes_on_the_results": {"notes": ["The gap with spin–orbit coupling is HSE06's, less the 0.06 eV that the coupling takes from the gap in VASP's r²SCAN on this structure. That is only an estimate. The least direct gap with it is estimated in the same way. The coupling can't be added in our DFT code, since our PAW files with 4f electrons in the core are only scalar-relativistic.", "The remaining notes are on the crystal's structure and ground state.", "Learned potentials relaxed some other structures of this formula and put them higher, and DFT didn't calculate them, so one may still be lower."], "on_the_method": {"known_error": "In our tests on 35 oxides of early transition metals to which it gave over 4 eV, HSE06's gap was always wider than the measured one, mostly an edge of absorption, by 1.0 eV on average."}}, "run_times": {"this_property": ["Our DFT code, HSE06 single point with band energies (24 atoms, 3×3×3 k-mesh, bands at 9 k-points): 3.9 min on 16 vCPUs (AMD EPYC)."]}}